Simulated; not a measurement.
{"formula": "Mg5In2", "space_group": "Ibam", "property": "plasma frequency and Fermi velocity", "method": {"name": "r²SCAN", "program": "The DFT code and BoltzTraP2 26.3.1", "known_error": "In our tests on 28 metals, its plasma frequencies missed the measured ones by 13% in the median and were mostly too high, most of all in the magnets Fe and FeSn, at 1.7 and 2.6 times the measured."}, "notes": ["BoltzTraP2 interpolated the bands from 2155 irreducible k-points. The sums over the Fermi surface are at 300 K, without spin–orbit coupling. The plasma frequency is Drude's, unscreened. All electrons are taken to have one mean free path λ, which isn't calculated. Correlations that make electrons heavier are left out."], "values": {"plasma_frequency_eV": 5.2, "rms_fermi_velocity_1e5_m_per_s": 8.3, "resistivity_times_mean_free_path_1e-16_ohm_m2": 16.1, "lowest_plasma_frequency_eV": 4.93, "highest_plasma_frequency_eV": 5.56, "resistivity_times_mean_free_path_along_best_axis_1e-16_ohm_m2": 14.5, "resistivity_times_mean_free_path_along_worst_axis_1e-16_ohm_m2": 17.7}, "structure": {"cell": {"a": 7.311, "b": 14.091, "c": 6.216}, "sites": [["Mg", "4a", 0, 0, 0.25], ["Mg", "8g", 0, 0.2327, 0.25], ["Mg", "8j", 0.1642, 0.4115, 0], ["In", "8j", 0.2326, 0.622, 0]], "relaxed_in": "r²SCAN", "starting_structure": "a calculated one from the Materials Project"}, "ground_state": {"method": "r²SCAN", "program": "dft", "energy_above_hull_meV_per_atom": 0, "magnetic_order": "none"}, "notes_on_the_results": {"notes": ["The plasma frequency is 5.56 eV along b, 5.07 along a and 4.93 along c, with a root mean square of 5.20.", "The resistivity times λ is 14.5 × 10⁻¹⁶ Ω m² along b, 16.5 along a and 17.7 along c, with a harmonic mean of 16.1."]}, "run_times": {"this_property": ["r²SCAN single point with band energies, 10 runs (14 atoms, 147 k-points): from 7 s (bands at 48 k-points) to 50 s (bands at 1,077 k-points) on 16 vCPUs (AMD EPYC), summing to 4.3 min.", "BoltzTraP2, band interpolation and Boltzmann transport, 5 runs (14 atoms): from 9 s (8 bands, 48 irreducible k-points) to 33 s (9 bands, 2,155 irreducible k-points) on 4 vCPUs (AMD EPYC), summing to 73 s.", "Together these used 73 vCPU-minutes."]}}